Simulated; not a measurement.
{"formula": "Mg2Rh12As7", "space_group": "P-6", "property": "relaxed structure and formation energy", "method": {"name": "r²SCAN", "program": "dft", "known_error": "On compounds other than oxides and halides in our tests, it missed measured formation enthalpies by 0.06 eV per atom and volumes by 1.6% on average. Its competing phases and elements may have used any of our builds. Put on one zero, their energies agreed within 0.13 meV per atom in nine of ten, but about one magnetic run in fifty ended in another state."}, "notes": ["A learned potential took the relaxation's first steps, and DFT finished it. No distortion of lower symmetry was looked for, except any that an order of spins or orbitals brings, so the crystal may be unstable against one.", "The hull is built from a list of measured and predicted phases of these elements, in the same method. Most of those were relaxed by a learned potential and then loosely by DFT, which in a few left the potential's cell as it was.", "In our tests the cohesive energies of 22 transition metals missed by 0.4 eV per atom on average, and a compound carries its elements' errors in proportion.", "The states at the Fermi level are averaged over about 0.1 eV.", "A label such as Mg1 counts that element's sites, in the structure's order.", "The formation energy is relative to hcp Mg, fcc Rh and black As (not its usual form).", "Our list of phases has no other structure of this formula, so none was compared."], "structure": {"cell": {"a": 9.991, "c": 3.714}, "sites": [["Mg", "1a", 0, 0, 0], ["Mg", "1d", "1/3", "2/3", 0.5], ["Rh", "3j", 0.123, 0.4106, 0], ["Rh", "3j", 0.3962, 0.2131, 0], ["Rh", "3k", 0.0456, 0.7865, 0.5], ["Rh", "3k", 0.5266, 0.0815, 0.5], ["As", "1e", "2/3", "1/3", 0], ["As", "3j", 0.0707, 0.6214, 0], ["As", "3k", 0.2609, 0.04, 0.5]], "relaxed_in": "r²SCAN", "before_relaxation": {"source": "a calculated one from the Alexandria database", "space_group": "P-6", "cell": {"a": 10.111, "c": 3.721}, "sites": [["Mg", "1a", 0, 0, 0], ["Mg", "1d", "1/3", "2/3", 0.5], ["Rh", "3j", 0.1248, 0.4137, 0], ["Rh", "3j", 0.3963, 0.2109, 0], ["Rh", "3k", 0.0441, 0.7865, 0.5], ["Rh", "3k", 0.5297, 0.0839, 0.5], ["As", "1e", "2/3", "1/3", 0], ["As", "3j", 0.0686, 0.6221, 0], ["As", "3k", 0.2617, 0.0378, 0.5]]}}, "values": {"formation_energy_eV_per_atom": -0.547, "energy_above_hull_meV_per_atom": 42, "cohesive_energy_eV_per_atom": 4.78, "band_gap_eV": 0.0, "states_at_fermi_level_per_eV_per_atom": 0.47, "unenhanced_sommerfeld_coefficient_mJ_per_K2_per_mol_of_atoms": 1.11, "density_g_per_cm3": 9.35, "volume_Å3_per_atom": 15.29, "magnetic_order": "none", "dimensions_of_bonding": 3, "is_polar": false, "nearest_neighbours_Å": {"Rh–As": 2.34, "Mg–Rh": 3.01}, "neighbours": {"Mg1": "9 Rh (6 at 3.03 and 3 at 3.43 Å) and 6 As at 3.06 Å [MgAs₆ trigonal prism]", "Mg2": "6 Rh at 3.01 Å and 6 As at 3.06 Å [MgAs₆ trigonal prism]", "Rh1 and Rh3": "4 As at 2.36 to 2.58 Å, 5 Rh at 2.80 to 2.99 Å and 2 Mg at 3.01 to 3.03 Å [RhAs₄ tetrahedron, angles 92 to 123°]", "Rh2": "4 As (1 at 2.34, 2 at 2.44 and 1 at 2.45 Å), 7 Rh (2 at 2.80, 4 at 2.93 and 1 at 2.97 Å) and 1 Mg at 3.43 Å [RhAs₄ tetrahedron, angles 97 to 117°]", "Rh4": "5 As (1 at 2.47, 2 at 2.49 and 2 at 2.87 Å) and 7 Rh (2 at 2.91, 4 at 2.93 and 1 at 2.99 Å)", "As1": "9 Rh (3 at 2.34 and 6 at 2.87 Å) [AsRh₃ trigonal plane]", "As2 and As3": "7 Rh at 2.36 to 2.58 Å and 2 Mg at 3.06 Å"}, "shortest_distances_of_other_pairs_Å": {"Mg–Mg": 3.71}, "lowest_mixture_of_other_formulas": [{"formula": "Rh2As", "space_group": "Fm-3m", "share_of_atoms": 0.617, "formation_energy_eV_per_atom": -0.525, "structure_is_from": "the Materials Project"}, {"formula": "Mg4Rh7As6", "space_group": "Im-3m", "share_of_atoms": 0.355, "formation_energy_eV_per_atom": -0.699, "structure_is_from": "the Materials Project"}, {"formula": "Mg5Rh6As", "space_group": "Immm", "share_of_atoms": 0.028, "formation_energy_eV_per_atom": -0.583, "structure_is_from": "Alexandria"}], "energy_above_that_mixture_meV_per_atom": 42}, "notes_on_the_results": {"notes": ["Through its 6 As, each Mg shares faces with 2 Mg, edges with 12 Rh, and corners with 18 Rh. Through their 4 As, Rh1 and Rh3 each share edges with 3 Mg and 5 Rh, and corners with 2 Mg and 14 Rh (Rh–As–Rh 92 to 144°). Through its 4 As, Rh2 shares edges with 1 Mg and 7 Rh, and corners with 4 Mg and 12 Rh (Rh–As–Rh 99 to 144°). Through its 5 As, Rh4 shares edges with 1 Mg and 11 Rh, and corners with 4 Mg and 12 Rh (Rh–As–Rh 120 to 140°).", "No lower state came from starting with parallel spins."]}, "run_times": {"relaxation_and_ground_state": ["The learned potential PET-MAD, first guess at the structure, which DFT may not use (21 atoms): 18 s on 4 vCPUs (AMD EPYC).", "r²SCAN single point, 2 runs (21 atoms): 35 s (160 k-points, light settings) and 67 s (54 k-points, spin-polarised) on 4 vCPUs (Intel Xeon).", "r²SCAN single point, 3 runs (21 atoms): from 22 s to 52 s (both of those: 160 k-points, spin-polarised, light settings) on 16 vCPUs (Intel Xeon), summing to 1.7 min.", "r²SCAN relaxation (21 atoms, 160 k-points, 6 steps): 46 s on 16 vCPUs (Intel Xeon).", "r²SCAN single point with band energies (21 atoms, 176 k-points, bands at 118 k-points): 65 s on 16 vCPUs (Intel Xeon).", "Together these used 65 vCPU-minutes."]}}